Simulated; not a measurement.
{"material": "monolayer BiOI on Au(111)", "family": "contacts to monolayer semiconductors", "design": {"channel": "BiOI", "contact": "Au", "face": null}, "system": "monolayer BiOI on Au(111)", "channel": "BiOI", "contact": "Au", "contact_structure": "fcc", "contact_face": "(111)", "method": "One unstrained sheet on a slab of the contact, relaxed in r²SCAN+rVV10 by our DFT code, with 0.1 eV of Gaussian smearing, from a structure that the learned potential PET-MAD had chosen and relaxed. The Fermi level and the electrostatic potential are from r²SCAN+rVV10 single points in our DFT code. The work of separation is from r²SCAN+rVV10 single points on the whole and its two parts, in our DFT code. The free sheet's HSE06 band edges, from our DFT code, with spin–orbit shifts from HSE06 runs with and without the coupling in our DFT code, are placed by the electrostatic potential at the sheet's innermost atoms. The values are the cells' weighted mean. The check against measurements used spin–orbit shifts from r²SCAN+rVV10 in VASP, and wasn't repeated with the shifts that are used here.", "check_against_measurements": {"summary": "Against published spectra of 18 monolayers on clean conductors (such as those of Bruix et al.), hole barriers were 0.20 eV off (root mean square, and 0.64 at worst), and the change from one channel to another 0.13 eV off, while three monolayer transistors' electron barriers (Xing et al. and Liu et al.) were 0.16 to 0.63 eV under the calculated ones. The change from one contact to another is much less sure: in those spectra it was 0.23 eV off, no better than predicting no change (0.20), and in devices, mostly of thicker flakes that were calculated as one sheet, it was 0.34 eV off against 0.42, a gain that rests on one laboratory's series, with only 5 of 14 large calculated changes measured at half their size or more. One more measured contact gave no result, as its relaxation didn't settle. A later comparison, with one spectrum each of MoSSe, WSSe, PtTe₂, phosphorene, arsenene and PbI₂ (such as that of Sakano et al.), was worse: their hole barriers were 0.38 eV off (0.73 for phosphorene), and a change of channel 0.41 eV, against 0.73 for predicting none. Beyond those, only the dichalcogenides of Mo and W, PtSe₂, InSe and GaSe were compared. The other properties, the metallic compounds and most of the other contacts weren't.", "properties": {"electron barrier": {"bar": "missed, with an error of 0.23 eV in a change of contact in spectra, against 0.20 for predicting no change, though it met the bar in devices and, over all the spectra, for a change of channel", "least_change_taken_as_resolved": "0.45 eV"}, "hole barrier": {"bar": "missed, with an error of 0.23 eV in a change of contact in spectra, against 0.20 for predicting no change, though it met the bar in devices and, over all the spectra, for a change of channel", "least_change_taken_as_resolved": "0.45 eV"}}, "failed": {"a barrier's change between two contacts, against spectra": "an error in a change of 0.23 eV, against a bar of 0.40 and 0.20 for predicting no change, though it beat that against devices"}}, "limits": "This is an ideal, clean and static contact to an undoped sheet, unlike a metal that is evaporated straight onto one. The free sheet's edges are moved rigidly, which leaves out the contact's screening of the gap and the mixing of their states. Barriers read from transistors can be far lower. Only pure Fe, Co and Ni have spin, and no charge density wave is looked for, though a contact's free top layer can relax into one. The sheet can shift one thin slab's work function by up to about 0.3 eV.", "caution": "Some of these results are doubtful; see the notes after them.", "definitions": "The electron barrier is the sheet's conduction edge less the Fermi level, and the hole barrier the Fermi level less its valence edge. The spacing is between the two facing planes of atoms. The work of separation parts the two without letting either relax.", "free_sheet": {"structure": "matlockite type", "lattice_A": [3.984, 3.984], "ionisation_energy_eV": 6.767, "electron_affinity_eV": 4.824}, "values": {"electron_barrier_eV": -0.328, "hole_barrier_eV": 2.271, "work_function_of_slab_underside_eV": 5.272, "vacuum_level_change_on_adding_sheet_eV": -0.75, "rigid_work_of_separation_J_per_m2": 0.434, "spacing_between_outer_planes_A": 3.159}, "cells": [{"contact_thickness": "4 planes", "contact_strains": [0.0285, -0.0103], "area_A2": 111.13, "weight": 0.5, "values": {"electron_barrier_eV": -0.329, "hole_barrier_eV": 2.272, "work_function_of_slab_underside_eV": 5.274, "vacuum_level_change_on_adding_sheet_eV": -0.752, "rigid_work_of_separation_J_per_m2": 0.424, "spacing_between_outer_planes_A": 3.176}, "largest_force_eV_per_A": 0.032, "structure_from_learned_potential": {"cell_A": [[3.984, 7.969, 0.0], [-11.953, 3.984, 0.0], [0.0, 0.0, 30.5]], "symbols": ["Bi", "I", "Bi", "O", "O", "I", "Bi", "I", "Bi", "O", "O", "I", "Bi", "I", "Bi", "O", "O", "I", "Bi", "I", "Bi", "O", "O", "I", "Bi", "I", "Bi", "O", "O", "I", "Bi", "I", "Bi", "O", "O", "I", "Bi", "I", "Bi", "O", "O", "I", "Au", "Au", "Au", "Au", "Au", "Au", "Au", "Au", "Au", "Au", "Au", "Au", "Au", "Au", "Au", "Au", "Au", "Au", "Au", "Au", "Au", "Au", "Au", "Au", "Au", "Au", "Au", "Au", "Au", "Au", "Au", "Au", "Au", "Au", "Au", "Au", "Au", "Au", "Au", "Au", "Au", "Au", "Au", "Au", "Au", "Au", "Au", "Au", "Au", "Au", "Au", "Au", "Au", "Au", "Au", "Au", "Au", "Au", "Au", "Au"], "positions_A": [[-10.988, 13.04, 21.634], [-8.994, 15.024, 23.498], [-8.996, 15.024, 19.195], [-10.986, 15.025, 20.398], [-8.994, 13.031, 20.398], [-10.986, 13.039, 17.24], [-10.987, 17.023, 21.628], [-8.995, 19.007, 23.499], [-8.992, 19.01, 19.195], [-10.987, 19.01, 20.393], [-8.995, 17.018, 20.395], [-10.99, 17.013, 17.251], [-7.001, 13.033, 21.636], [-5.01, 15.025, 23.499], [-5.016, 15.024, 19.198], [-7.0, 15.024, 20.398], [-5.008, 13.037, 20.398], [-6.995, 13.028, 17.254], [-7.002, 17.021, 21.634], [-5.01, 19.007, 23.498], [-5.013, 19.012, 19.198], [-7.003, 19.01, 20.398], [-5.009, 17.016, 20.397], [-7.009, 17.016, 17.265], [-3.018, 9.048, 21.63], [-1.025, 11.039, 23.499], [-1.03, 11.04, 19.194], [-3.016, 11.04, 20.398], [-1.026, 9.047, 20.396], [-3.021, 9.06, 17.227], [-3.016, 13.035, 21.631], [-1.026, 15.024, 23.5], [-1.031, 15.026, 19.188], [-3.015, 15.025, 20.393], [-1.025, 13.034, 20.391], [-2.998, 13.033, 17.239], [-3.016, 17.018, 21.631], [-1.026, 19.009, 23.498], [-1.029, 19.009, 19.195], [-3.016, 19.009, 20.399], [-1.024, 17.018, 20.392], [-2.998, 17.03, 17.252], [-0.009, -0.011, 14.195], [1.358, 2.657, 14.188], [-1.556, 2.405, 14.183], [-4.501, 2.134, 14.182], [2.675, 5.316, 14.18], [-0.254, 5.038, 14.195], [-3.186, 4.768, 14.22], [-6.103, 4.503, 14.208], [-9.031, 4.23, 14.18], [1.073, 7.696, 14.187], [-1.828, 7.43, 14.177], [-4.777, 7.167, 14.168], [-7.708, 6.903, 14.182], [-3.445, 9.825, 14.213], [-6.359, 9.568, 14.22], [-7.88, 10.271, 11.806], [-10.537, 4.958, 11.806], [-1.505, 0.708, 11.806], [-0.443, 8.412, 11.806], [-9.208, 7.615, 11.806], [-0.177, 3.365, 11.806], [-3.099, 3.099, 11.806], [-6.021, 2.833, 11.806], [-4.958, 10.537, 11.806], [1.151, 6.021, 11.806], [-1.771, 5.755, 11.806], [-4.693, 5.49, 11.806], [-7.615, 5.224, 11.806], [-3.365, 8.146, 11.806], [-6.287, 7.88, 11.806], [-7.792, 8.589, 9.424], [-6.464, 11.245, 9.424], [2.568, 6.995, 9.424], [-0.354, 6.729, 9.424], [-9.12, 5.932, 9.424], [-0.088, 1.682, 9.424], [-3.01, 1.417, 9.424], [-1.948, 9.12, 9.424], [-4.87, 8.854, 9.424], [1.24, 4.339, 9.424], [-1.682, 4.073, 9.424], [-4.604, 3.807, 9.424], [-7.526, 3.542, 9.424], [-3.276, 6.464, 9.424], [-6.198, 6.198, 9.424], [-7.703, 6.906, 7.0], [-6.375, 9.563, 7.0], [2.656, 5.313, 7.0], [-0.266, 5.047, 7.0], [-9.031, 4.25, 7.0], [3.984, 7.969, 7.0], [1.062, 7.703, 7.0], [-1.859, 7.438, 7.0], [-4.781, 7.172, 7.0], [1.328, 2.656, 7.0], [-1.594, 2.391, 7.0], [-4.516, 2.125, 7.0], [-3.453, 9.828, 7.0], [-3.188, 4.781, 7.0], [-6.11, 4.516, 7.0]]}, "structure_after_dft": {"cell_A": [[3.984, 7.969, 0.0], [-11.953, 3.984, 0.0], [0.0, 0.0, 30.5]], "symbols": ["Bi", "I", "Bi", "O", "O", "I", "Bi", "I", "Bi", "O", "O", "I", "Bi", "I", "Bi", "O", "O", "I", "Bi", "I", "Bi", "O", "O", "I", "Bi", "I", "Bi", "O", "O", "I", "Bi", "I", "Bi", "O", "O", "I", "Bi", "I", "Bi", "O", "O", "I", "Au", "Au", "Au", "Au", "Au", "Au", "Au", "Au", "Au", "Au", "Au", "Au", "Au", "Au", "Au", "Au", "Au", "Au", "Au", "Au", "Au", "Au", "Au", "Au", "Au", "Au", "Au", "Au", "Au", "Au", "Au", "Au", "Au", "Au", "Au", "Au", "Au", "Au", "Au", "Au", "Au", "Au", "Au", "Au", "Au", "Au", "Au", "Au", "Au", "Au", "Au", "Au", "Au", "Au", "Au", "Au", "Au", "Au", "Au", "Au"], "positions_A": [[-10.989, 13.033, 21.611], [-8.995, 15.023, 23.459], [-8.996, 15.022, 19.172], [-10.988, 15.023, 20.386], [-8.996, 13.03, 20.388], [-10.989, 13.028, 17.3], [-10.988, 17.016, 21.61], [-8.996, 19.007, 23.46], [-8.991, 19.008, 19.173], [-10.988, 19.007, 20.386], [-8.996, 17.015, 20.385], [-10.99, 17.01, 17.3], [-7.003, 13.03, 21.612], [-5.012, 15.024, 23.46], [-5.014, 15.022, 19.175], [-7.003, 15.022, 20.385], [-5.011, 13.032, 20.387], [-7.004, 13.028, 17.302], [-7.004, 17.016, 21.61], [-5.012, 19.007, 23.459], [-5.01, 19.01, 19.173], [-7.005, 19.008, 20.386], [-5.011, 17.014, 20.386], [-7.009, 17.015, 17.306], [-3.019, 9.045, 21.611], [-1.027, 11.038, 23.46], [-1.029, 11.039, 19.172], [-3.019, 11.038, 20.386], [-1.028, 9.046, 20.387], [-3.023, 9.052, 17.296], [-3.019, 13.029, 21.611], [-1.028, 15.023, 23.46], [-1.029, 15.023, 19.175], [-3.019, 15.023, 20.386], [-1.027, 13.03, 20.386], [-3.01, 13.029, 17.298], [-3.02, 17.015, 21.611], [-1.027, 19.008, 23.46], [-1.028, 19.006, 19.172], [-3.019, 19.008, 20.387], [-1.027, 17.015, 20.387], [-3.011, 17.022, 17.303], [0.027, -0.009, 14.128], [1.386, 2.662, 14.123], [-1.529, 2.402, 14.122], [-4.471, 2.132, 14.122], [2.708, 5.316, 14.124], [-0.224, 5.043, 14.132], [-3.143, 4.782, 14.137], [-6.06, 4.515, 14.13], [-8.994, 4.238, 14.12], [1.11, 7.707, 14.125], [-1.799, 7.438, 14.118], [-4.745, 7.168, 14.109], [-7.672, 6.904, 14.12], [-3.407, 9.828, 14.134], [-6.319, 9.568, 14.135], [-7.88, 10.271, 11.771], [-10.537, 4.958, 11.771], [-1.505, 0.708, 11.771], [-0.443, 8.412, 11.771], [-9.208, 7.615, 11.771], [-0.177, 3.365, 11.771], [-3.099, 3.099, 11.771], [-6.021, 2.833, 11.771], [-4.958, 10.537, 11.771], [1.151, 6.021, 11.771], [-1.771, 5.755, 11.771], [-4.693, 5.49, 11.771], [-7.615, 5.224, 11.771], [-3.365, 8.146, 11.771], [-6.287, 7.88, 11.771], [-7.792, 8.589, 9.442], [-6.464, 11.245, 9.442], [2.568, 6.995, 9.442], [-0.354, 6.729, 9.442], [-9.12, 5.932, 9.442], [-0.088, 1.682, 9.442], [-3.01, 1.417, 9.442], [-1.948, 9.12, 9.442], [-4.87, 8.854, 9.442], [1.24, 4.339, 9.442], [-1.682, 4.073, 9.442], [-4.604, 3.807, 9.442], [-7.526, 3.542, 9.442], [-3.276, 6.464, 9.442], [-6.198, 6.198, 9.442], [-7.703, 6.906, 7.083], [-6.375, 9.563, 7.083], [2.656, 5.313, 7.083], [-0.266, 5.047, 7.083], [-9.031, 4.25, 7.083], [3.984, 7.969, 7.083], [1.062, 7.703, 7.083], [-1.859, 7.438, 7.083], [-4.781, 7.172, 7.083], [1.328, 2.656, 7.083], [-1.594, 2.391, 7.083], [-4.516, 2.125, 7.083], [-3.453, 9.828, 7.083], [-3.188, 4.781, 7.083], [-6.11, 4.516, 7.083]]}}, {"contact_thickness": "5 planes", "contact_strains": [0.0285, -0.0103], "area_A2": 111.13, "weight": 0.5, "values": {"electron_barrier_eV": -0.327, "hole_barrier_eV": 2.27, "work_function_of_slab_underside_eV": 5.271, "vacuum_level_change_on_adding_sheet_eV": -0.747, "rigid_work_of_separation_J_per_m2": 0.443, "spacing_between_outer_planes_A": 3.142}, "largest_force_eV_per_A": 0.013, "structure_from_learned_potential": {"cell_A": [[3.984, 7.969, 0.0], [-11.953, 3.984, 0.0], [0.0, 0.0, 32.901]], "symbols": ["Bi", "I", "Bi", "O", "O", "I", "Bi", "I", "Bi", "O", "O", "I", "Bi", "I", "Bi", "O", "O", "I", "Bi", "I", "Bi", "O", "O", "I", "Bi", "I", "Bi", "O", "O", "I", "Bi", "I", "Bi", "O", "O", "I", "Bi", "I", "Bi", "O", "O", "I", "Au", "Au", "Au", "Au", "Au", "Au", "Au", "Au", "Au", "Au", "Au", "Au", "Au", "Au", "Au", "Au", "Au", "Au", "Au", "Au", "Au", "Au", "Au", "Au", "Au", "Au", "Au", "Au", "Au", "Au", "Au", "Au", "Au", "Au", "Au", "Au", "Au", "Au", "Au", "Au", "Au", "Au", "Au", "Au", "Au", "Au", "Au", "Au", "Au", "Au", "Au", "Au", "Au", "Au", "Au", "Au", "Au", "Au", "Au", "Au", "Au", "Au", "Au", "Au", "Au", "Au", "Au", "Au", "Au", "Au", "Au", "Au", "Au", "Au", "Au"], "positions_A": [[-10.985, 13.041, 24.034], [-8.991, 15.024, 25.899], [-8.993, 15.025, 21.594], [-10.984, 15.026, 22.797], [-8.992, 13.032, 22.797], [-10.983, 13.04, 19.636], [-10.984, 17.024, 24.028], [-8.992, 19.008, 25.9], [-8.989, 19.012, 21.593], [-10.983, 19.011, 22.792], [-8.992, 17.02, 22.794], [-10.986, 17.014, 19.649], [-6.998, 13.034, 24.035], [-5.007, 15.025, 25.9], [-5.013, 15.025, 21.596], [-6.998, 15.025, 22.797], [-5.005, 13.038, 22.797], [-6.99, 13.029, 19.651], [-6.999, 17.022, 24.033], [-5.008, 19.008, 25.899], [-5.01, 19.013, 21.597], [-7.0, 19.011, 22.797], [-5.006, 17.017, 22.797], [-7.005, 17.017, 19.663], [-3.015, 9.05, 24.03], [-1.022, 11.04, 25.899], [-1.027, 11.041, 21.592], [-3.012, 11.041, 22.797], [-1.023, 9.048, 22.795], [-3.018, 9.061, 19.623], [-3.013, 13.036, 24.031], [-1.023, 15.025, 25.901], [-1.028, 15.026, 21.587], [-3.012, 15.026, 22.792], [-1.022, 13.035, 22.79], [-2.994, 13.035, 19.635], [-3.013, 17.019, 24.031], [-1.023, 19.01, 25.899], [-1.026, 19.01, 21.593], [-3.013, 19.01, 22.798], [-1.021, 17.02, 22.791], [-2.995, 17.031, 19.65], [-0.008, -0.011, 16.588], [1.36, 2.658, 16.581], [-1.555, 2.404, 16.575], [-4.5, 2.134, 16.574], [2.676, 5.316, 16.573], [-0.252, 5.038, 16.588], [-3.184, 4.768, 16.612], [-6.103, 4.502, 16.6], [-9.03, 4.229, 16.572], [1.074, 7.696, 16.58], [-1.828, 7.429, 16.57], [-4.776, 7.166, 16.557], [-7.706, 6.903, 16.574], [-3.443, 9.824, 16.605], [-6.358, 9.568, 16.612], [-7.88, 10.271, 14.194], [-10.537, 4.958, 14.194], [-1.505, 0.708, 14.194], [-0.443, 8.412, 14.194], [-9.208, 7.615, 14.194], [-0.177, 3.365, 14.194], [-3.099, 3.099, 14.194], [-6.021, 2.833, 14.194], [-4.958, 10.537, 14.194], [1.151, 6.021, 14.194], [-1.771, 5.755, 14.194], [-4.693, 5.49, 14.194], [-7.615, 5.224, 14.194], [-3.365, 8.146, 14.194], [-6.287, 7.88, 14.194], [-7.792, 8.589, 11.815], [-6.464, 11.245, 11.815], [2.568, 6.995, 11.815], [-0.354, 6.729, 11.815], [-9.12, 5.932, 11.815], [-0.088, 1.682, 11.815], [-3.01, 1.417, 11.815], [-1.948, 9.12, 11.815], [-4.87, 8.854, 11.815], [1.24, 4.339, 11.815], [-1.682, 4.073, 11.815], [-4.604, 3.807, 11.815], [-7.526, 3.542, 11.815], [-3.276, 6.464, 11.815], [-6.198, 6.198, 11.815], [-7.703, 6.906, 9.428], [-6.375, 9.563, 9.428], [2.656, 5.313, 9.428], [-0.266, 5.047, 9.428], [-9.031, 4.25, 9.428], [3.984, 7.969, 9.428], [1.062, 7.703, 9.428], [-1.859, 7.438, 9.428], [-4.781, 7.172, 9.428], [1.328, 2.656, 9.428], [-1.594, 2.391, 9.428], [-4.516, 2.125, 9.428], [-3.453, 9.828, 9.428], [-3.188, 4.781, 9.428], [-6.11, 4.516, 9.428], [-7.615, 5.224, 7.0], [-6.287, 7.88, 7.0], [-9.208, 7.615, 7.0], [-0.177, 3.365, 7.0], [-4.958, 10.537, 7.0], [-7.88, 10.271, 7.0], [1.151, 6.021, 7.0], [-1.771, 5.755, 7.0], [-4.693, 5.49, 7.0], [-10.537, 4.958, 7.0], [-1.505, 0.708, 7.0], [-0.443, 8.412, 7.0], [-3.365, 8.146, 7.0], [-3.099, 3.099, 7.0], [-6.021, 2.833, 7.0]]}, "structure_after_dft": {"cell_A": [[3.984, 7.969, 0.0], [-11.953, 3.984, 0.0], [0.0, 0.0, 32.901]], "symbols": ["Bi", "I", "Bi", "O", "O", "I", "Bi", "I", "Bi", "O", "O", "I", "Bi", "I", "Bi", "O", "O", "I", "Bi", "I", "Bi", "O", "O", "I", "Bi", "I", "Bi", "O", "O", "I", "Bi", "I", "Bi", "O", "O", "I", "Bi", "I", "Bi", "O", "O", "I", "Au", "Au", "Au", "Au", "Au", "Au", "Au", "Au", "Au", "Au", "Au", "Au", "Au", "Au", "Au", "Au", "Au", "Au", "Au", "Au", "Au", "Au", "Au", "Au", "Au", "Au", "Au", "Au", "Au", "Au", "Au", "Au", "Au", "Au", "Au", "Au", "Au", "Au", "Au", "Au", "Au", "Au", "Au", "Au", "Au", "Au", "Au", "Au", "Au", "Au", "Au", "Au", "Au", "Au", "Au", "Au", "Au", "Au", "Au", "Au", "Au", "Au", "Au", "Au", "Au", "Au", "Au", "Au", "Au", "Au", "Au", "Au", "Au", "Au", "Au"], "positions_A": [[-10.986, 13.035, 23.978], [-8.992, 15.025, 25.824], [-8.992, 15.023, 21.538], [-10.985, 15.025, 22.752], [-8.993, 13.032, 22.754], [-10.986, 13.029, 19.666], [-10.985, 17.018, 23.974], [-8.993, 19.009, 25.825], [-8.988, 19.01, 21.539], [-10.986, 19.009, 22.751], [-8.993, 17.017, 22.751], [-10.988, 17.012, 19.669], [-7.0, 13.031, 23.979], [-5.008, 15.025, 25.824], [-5.012, 15.023, 21.541], [-7.0, 15.024, 22.752], [-5.008, 13.035, 22.752], [-7.004, 13.03, 19.667], [-7.001, 17.018, 23.977], [-5.008, 19.009, 25.824], [-5.008, 19.013, 21.538], [-7.002, 19.01, 22.753], [-5.009, 17.016, 22.751], [-7.007, 17.017, 19.672], [-3.016, 9.046, 23.975], [-1.024, 11.04, 25.825], [-1.026, 11.04, 21.537], [-3.016, 11.04, 22.752], [-1.024, 9.047, 22.753], [-3.02, 9.053, 19.663], [-3.015, 13.032, 23.975], [-1.024, 15.025, 25.824], [-1.026, 15.025, 21.536], [-3.016, 15.025, 22.75], [-1.024, 13.033, 22.751], [-3.008, 13.031, 19.664], [-3.016, 17.016, 23.976], [-1.024, 19.01, 25.824], [-1.026, 19.007, 21.537], [-3.016, 19.01, 22.753], [-1.024, 17.017, 22.751], [-3.008, 17.024, 19.672], [-0.007, 0.002, 16.528], [1.36, 2.677, 16.522], [-1.554, 2.418, 16.519], [-4.499, 2.148, 16.518], [2.681, 5.331, 16.526], [-0.255, 5.058, 16.533], [-3.175, 4.796, 16.538], [-6.089, 4.527, 16.533], [-9.024, 4.249, 16.52], [1.078, 7.718, 16.526], [-1.826, 7.45, 16.516], [-4.773, 7.182, 16.518], [-7.701, 6.92, 16.518], [-3.436, 9.845, 16.532], [-6.346, 9.583, 16.536], [-7.88, 10.271, 14.164], [-10.537, 4.958, 14.164], [-1.505, 0.708, 14.164], [-0.443, 8.412, 14.164], [-9.208, 7.615, 14.164], [-0.177, 3.365, 14.164], [-3.099, 3.099, 14.164], [-6.021, 2.833, 14.164], [-4.958, 10.537, 14.164], [1.151, 6.021, 14.164], [-1.771, 5.755, 14.164], [-4.693, 5.49, 14.164], [-7.615, 5.224, 14.164], [-3.365, 8.146, 14.164], [-6.287, 7.88, 14.164], [-7.792, 8.589, 11.829], [-6.464, 11.245, 11.829], [2.568, 6.995, 11.829], [-0.354, 6.729, 11.829], [-9.12, 5.932, 11.829], [-0.088, 1.682, 11.829], [-3.01, 1.417, 11.829], [-1.948, 9.12, 11.829], [-4.87, 8.854, 11.829], [1.24, 4.339, 11.829], [-1.682, 4.073, 11.829], [-4.604, 3.807, 11.829], [-7.526, 3.542, 11.829], [-3.276, 6.464, 11.829], [-6.198, 6.198, 11.829], [-7.703, 6.906, 9.49], [-6.375, 9.563, 9.49], [2.656, 5.313, 9.49], [-0.266, 5.047, 9.49], [-9.031, 4.25, 9.49], [3.984, 7.969, 9.49], [1.062, 7.703, 9.49], [-1.859, 7.438, 9.49], [-4.781, 7.172, 9.49], [1.328, 2.656, 9.49], [-1.594, 2.391, 9.49], [-4.516, 2.125, 9.49], [-3.453, 9.828, 9.49], [-3.188, 4.781, 9.49], [-6.11, 4.516, 9.49], [-7.615, 5.224, 7.124], [-6.287, 7.88, 7.124], [-9.208, 7.615, 7.124], [-0.177, 3.365, 7.124], [-4.958, 10.537, 7.124], [-7.88, 10.271, 7.124], [1.151, 6.021, 7.124], [-1.771, 5.755, 7.124], [-4.693, 5.49, 7.124], [-10.537, 4.958, 7.124], [-1.505, 0.708, 7.124], [-0.443, 8.412, 7.124], [-3.365, 8.146, 7.124], [-3.099, 3.099, 7.124], [-6.021, 2.833, 7.124]]}}], "notes_on_the_results": {"notes": ["in the slab's own method the sheet's conduction edge lies at −0.17 eV from the Fermi level, so with 0.1 eV of smearing electrons enter that band and hold the Fermi level there; the electron barrier uses HSE06's edge with its spin–orbit shift, which lies at −0.16 eV from that one", "a negative electron barrier means that there is none, and its size is overstated, by up to 0.16 eV, since in the slab's own method, which has no spin–orbit coupling, that band begins to fill so much later"]}, "run_times": ["starting structure from the learned potential PET-MAD, 2 runs (102 to 117 atoms): 37 to 40 s each on 16 vCPUs (AMD EPYC).", "r²SCAN+rVV10 relaxation in our DFT code, 2 runs (102 to 117 atoms): 596 to 1,125 s each on 60 vCPUs (AMD EPYC).", "r²SCAN+rVV10 single point in our DFT code, 2 runs (102 to 117 atoms): 229 to 336 s each on 60 vCPUs (Intel Xeon).", "r²SCAN+rVV10 single points on the whole and its two parts in our DFT code, 2 runs (102 to 117 atoms): 210 to 251 s each on 60 vCPUs (AMD EPYC, Intel Xeon).", "HSE06 run on the free sheet of BiOI for its spin–orbit shifts, without the coupling, started from r²SCAN, in our DFT code (6 atoms): 30 s on 16 vCPUs (Intel Xeon).", "HSE06 run on the free sheet of BiOI for its spin–orbit shifts, with the coupling, started from r²SCAN, in our DFT code (6 atoms): 369 s on 16 vCPUs (Intel Xeon)."]}